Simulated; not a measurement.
{"formula": "Rb3K(CO3)2", "space_group": "P-3m1", "property": "spin–orbit splittings at the band edges", "method": {"name": "r²SCAN with spin–orbit coupling", "program": "dft", "known_error": "In our tests on 11 semiconductors with no atom heavier than tellurium, r²SCAN's split-off energies were typically 5% under the measured ones (in Carrier and Wei, arXiv:cond-mat/0403409), while its gaps are usually too narrow, and its spin splittings have had only one test against measurement (Sakano et al., arXiv:1205.3005)."}, "notes": ["The bands, and so the gap, were made self-consistent with spin–orbit coupling, with no atom moved.", "The crystal has an inversion, which with time reversal keeps every level twofold, so no band's spins are split.", "The remaining notes are on the crystal's structure and ground state.", "The gap in r²SCAN is typically 20 to 30% too narrow, by our tests."], "values": {"r²SCAN_gap_without_the_coupling_eV": 4.0, "r²SCAN_gap_with_the_coupling_eV": 4.0, "valence_top_at": "Γ", "conduction_bottom_at": "Γ", "valence_spin_splitting_meV": 0, "valence_spin_splitting_coefficient_α_eV_Å": 0, "conduction_spin_splitting_meV": 0, "conduction_spin_splitting_coefficient_α_eV_Å": 0}, "structure": {"cell": {"a": 5.92, "c": 7.021}, "sites": [["Rb", "1a", 0, 0, 0], ["Rb", "2d", "1/3", "2/3", 0.2866], ["K", "1b", 0, 0, 0.5], ["C", "2d", "1/3", "2/3", 0.7339], ["O", "6i", 0.2073, 0.7927, 0.7323]], "relaxed_in": "r²SCAN", "starting_structure": "a calculated one from the Alexandria database"}, "ground_state": {"method": "r²SCAN", "program": "dft", "energy_above_hull_meV_per_atom": 3, "magnetic_order": "none"}, "notes_on_the_results": {"notes": ["Without the coupling, neither edge is a threefold level that lies clear of the other bands, so no split-off energy is given."]}, "run_times": {"this_property": ["r²SCAN+SOC single point with band energies (12 atoms, 4×4×4 k-mesh, with a search for the band edges over many further k-points): 9 s on 16 vCPUs (Intel Xeon)."]}}